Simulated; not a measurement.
{"formula": "NaPaS3", "space_group": "R-3", "property": "refractive index and optical absorption", "method": {"name": "r²SCAN+rVV10 by independent particles, moved to HSE06's gap, without excitons, local fields, phonons or spin–orbit coupling", "program": "dft", "known_error": "In our tests on 54 crystals with direct gaps over 1.2 eV, it missed the refractive index measured below the gap by 3% on average, while Abbe numbers were about a quarter too high, and absorption near the edge was often only half the measured."}, "notes": ["If p, d or f levels of Pa form a band edge, spin–orbit coupling mixes them, which can brighten a weak or forbidden transition, though not one that parity forbids. r²SCAN+rVV10 misplaces the f levels of Pa, so the transitions from or to them are unreliable.", "The onsets share the error of HSE06's gap. In our three tests on gaps that end in an empty f level, HSE06 without spin–orbit coupling lay 0 to 1.1 eV above the measured optical gap.", "Coordinates of k are in the reciprocal axes of the conventional cell.", "The remaining notes are on the crystal's structure and ground state.", "Few compounds of Pa have been made, so a missing competing phase is likelier than usual.", "The gap in r²SCAN+rVV10 is typically 20 to 30% too narrow, by our tests.", "With spin–orbit coupling a gap in r²SCAN+rVV10 is usually too narrow, so it needn't be nearer the real one than the gap without."], "caution": "Some of these results are doubtful; see the notes after them.", "values": {"refractive_index_at_long_wavelengths": 2.34, "electronic_permittivity": 5.48, "refractive_index_at_589_nm": 2.51, "refractive_index_at_589_nm_by_polarisation": {"across c": 2.6, "along c": 2.34}, "birefringence_at_long_wavelengths": 0.193, "birefringence_at_589_nm": 0.262, "abbe_number": 9.1, "onset_of_direct_absorption_at_1_per_μm_eV": 3.26, "onset_above_band_gap_eV": 0.09, "onset_of_direct_absorption_at_10_per_μm_eV": 3.36, "direct_absorption_at_589_nm_per_μm": 0, "efficiency_of_an_ideal_solar_cell_0.5_μm_thick_by_direct_absorption_percent": 2.4}, "structure": {"cell": {"a": 6.966, "c": 18.548}, "sites": [["Na", "6c", 0, 0, 0.1364], ["Pa", "6c", 0, 0, 0.3395], ["S", "18f", 0.0126, 0.3829, 0.9205]], "relaxed_in": "r²SCAN+rVV10", "starting_structure": "a guess, made by putting other elements into another crystal's structure, and relaxing or resizing it with learned potentials"}, "ground_state": {"method": "r²SCAN+rVV10", "program": "dft", "energy_above_hull_meV_per_atom": 18, "magnetic_order": "none"}, "notes_on_the_results": {"notes": ["Every transition is moved up by 0.94 eV, which makes the least direct gap 3.23 eV, as in HSE06. The band gap in HSE06 is 3.17 eV, and without phonons nothing is absorbed between the two.", "The transition across r²SCAN+rVV10's least direct gap, at a point near k = (0, 0, 1.12), is forbidden or nearly so: its Kane energy 2|p|²/m is under 0.01 eV. The first transition at that point whose mean Kane energy is 1 eV or more lies 0.62 eV higher.", "The polarisations' onsets lie close together: their spread, from where one reaches 1 per μm to where all do, is 0.07 eV.", "Up to 10 eV, the mean ε₂, smoothed by 0.1 eV, has peaks of 8.1 at 3.6 eV, 6.1 at 6.0 eV and 5.3 at 9.2 eV.", "Sunlight (AM1.5G) offers 1.1 mA/cm² above the band gap of 3.17 eV, of which a film 500 nm thick on a mirror, with no reflection at its front, absorbs 0.9 by direct transitions. With only the radiative loss of a perfect absorber with that gap, a film's efficiency would be 2.4%.", "Spin–orbit coupling, which is left out, narrows the least direct gap by 0.18 eV, and may move the onsets by as much."]}, "run_times": {"this_property": ["HSE06 single point with band energies (10 atoms, 50 k-points, bands at 7 k-points): 95 s on 16 vCPUs (AMD EPYC).", "r²SCAN+rVV10 single point with independent-particle optics (10 atoms, 4×4×4 k-mesh, 112 bands, k·p interpolation between the k-points): 32 s on 4 vCPUs (AMD EPYC).", "r²SCAN+rVV10 single point with independent-particle optics (10 atoms, 4×4×4 k-mesh, 1 k-point for the optics, 43 empty bands): 26 s on 4 vCPUs (AMD EPYC).", "Together these used 29 vCPU-minutes."]}}